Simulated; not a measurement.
{"material": "amorphous Al₇₀Hf₂₂Si₈ oxynitride with 34% N", "nominal_atomic_percent": {"Al": 29.04, "Hf": 9.13, "N": 19.89, "O": 38.62, "Si": 3.32}, "how_its_cells_were_made": "The learned potential PET-MAD-S 1.6 cooled 6 melts of about 100 atoms (starting temperature 3900 to 4400 K) at 85 to 98 K/ps, with its pressure corrected to DFT's, to 45% of their starting temperature, and then to 300 K in a few ps. VASP, in r²SCAN+rVV10 without spin, then relaxed each glass's atoms and volume at 0 K. Springs kept the hot anions from pairing. So fast a quench leaves more disorder than a real glass has, and the composition may really crystallise or unmix.", "cell": "Number 4 of 6. One cell's values scatter about the glass's.", "atoms_in_the_cell": {"Al": 28, "Hf": 10, "N": 20, "O": 38, "Si": 3}, "structure": {"method": "A learned potential's quench, last relaxed in r²SCAN+rVV10 by our DFT code.", "cubic_cell_side_angstrom": 10.383, "positions_angstrom": {"Al": [[4.96, 8.65, 1.94], [1.44, 2.78, 2.56], [3.79, 0.69, 7.66], [8.17, 7.81, 1.96], [4.2, 5.79, 8.8], [4.98, 3.32, 0.71], [3.26, 5.6, 1.42], [1.07, 5.96, 7.97], [9.14, 3.62, 2.39], [3.84, 6.24, 4.59], [3.07, 8.77, 6.67], [6.68, 5.04, 7.23], [4.61, 3.66, 6.51], [5.08, 10.23, 5.03], [8.72, 6.48, 7.58], [0.75, 0.25, 7.54], [6.83, 7.24, 4.85], [2.5, 1.82, 5.77], [9.88, 2.34, 4.95], [6.65, 5.36, 2.91], [7.65, 4.79, 0.04], [7.86, 9.34, 6.71], [0.02, 5.98, 0.36], [7.5, 1.72, 0.82], [9.74, 0.57, 2.26], [5.41, 0.48, 9.88], [6.53, 2.52, 3.44], [6.85, 7.3, 9.36]], "Hf": [[9.24, 5.2, 4.86], [0.27, 8.02, 5.46], [3.29, 8.22, 9.97], [1.31, 7.54, 2.5], [2.57, 3.09, 9.18], [2.6, 10.34, 3.36], [7.53, 10.1, 3.85], [7.4, 1.88, 7.99], [9.64, 8.75, 9.62], [1.52, 0.32, 0.4]], "N": [[3.45, 2.52, 7.2], [10.29, 6.36, 6.59], [9.14, 2.11, 1.32], [1.27, 2.61, 0.34], [3.89, 4.55, 10.18], [9.43, 4.48, 0.62], [9.25, 3.59, 6.2], [0.11, 3.57, 3.62], [3.45, 0.07, 5.86], [1.15, 4.14, 8.14], [6.44, 9.0, 5.42], [9.36, 2.53, 8.8], [7.72, 3.97, 3.52], [7.6, 6.07, 6.06], [7.5, 5.59, 8.79], [2.9, 2.11, 3.98], [1.13, 0.97, 2.39], [0.7, 1.73, 6.37], [5.2, 3.56, 2.59], [2.53, 9.21, 1.54]], "O": [[1.34, 9.1, 6.82], [3.7, 9.31, 8.25], [2.72, 4.07, 2.34], [7.92, 8.11, 8.03], [4.25, 7.13, 1.2], [1.7, 6.23, 0.83], [10.16, 6.68, 9.12], [2.63, 6.63, 8.59], [7.18, 0.73, 9.84], [2.87, 6.41, 3.14], [9.63, 9.96, 8.09], [6.9, 5.82, 1.23], [3.96, 4.39, 4.91], [9.99, 10.25, 0.5], [5.47, 0.86, 8.15], [4.31, 1.79, 0.07], [1.44, 8.91, 4.04], [8.98, 9.36, 2.64], [7.97, 6.69, 3.48], [4.92, 9.44, 0.32], [9.9, 7.33, 1.38], [4.53, 9.68, 3.38], [1.34, 8.88, 9.65], [0.19, 6.64, 3.96], [8.98, 8.96, 5.37], [5.52, 6.33, 4.02], [6.06, 1.29, 4.64], [6.82, 1.15, 2.29], [3.26, 7.31, 5.79], [2.06, 0.92, 8.7], [5.14, 7.22, 9.14], [9.05, 1.12, 3.96], [6.63, 8.62, 2.53], [6.34, 3.31, 6.93], [7.86, 8.12, 0.17], [6.72, 3.24, 0.16], [7.84, 0.7, 6.62], [4.87, 5.23, 7.29]], "Si": [[3.76, 3.47, 3.49], [10.32, 3.11, 7.43], [9.99, 2.89, 0.0]]}}, "density": {"method": "The volume that VASP's r²SCAN+rVV10 gave after the learned potential's quench.", "known_error": "It was 4% from the measured density (root mean square) in 45 oxide glasses and dense films.", "g_per_cm3": 5.21}, "thermal_conductivity": {"method": "Calculated by the harmonic theory of Allen and Feldman, in r²SCAN+rVV10 without spin, by our plane-wave PAW DFT code. That relaxed the cell's atoms again at its volume, to 0.003 eV/Å, and found its force constants by perturbation theory, at 500 eV and Γ. They were interpolated to 4×4×4 wavevectors, with the long-ranged forces of the Born charges. A mode's diffusivity sums its couplings to the others by the heat flux, and we gave that sum's delta function a Gaussian's standard deviation of 1.5 meV, which is four spacings of the lower half of the modes. The modes have Bose–Einstein statistics, and the structure is frozen at every temperature. Anharmonicity, the long free paths of sound waves, any electrons' heat and a film's interfaces are left out.", "known_error": "It usually reads low, and it failed its check on films. For about 55 bulk oxide glasses at room temperature, it gave a median 0.8 of the measured value, and 0.65 to 1.1 for eight in ten. About a quarter of those were measured as diffusivities, which we multiplied by our own heat capacities. For 19 oxide and nitride films the median was 0.8 too, but that range was 0.5 to 1.6, and it predicted the changes between one laboratory's films no better than assuming none. In–Zn and In–Ga–Zn oxides read 0.45 to 0.75, and no oxide of Hf or Zr could be checked. Other temperatures are nearly unchecked, and the cold values can be much lower still, as Si₃N₄'s was at 100 K.", "cautions": ["Some of these results are doubtful; see the notes after them."], "at_300_k_w_per_m_k": 1.0, "along_x_y_and_z_at_300_k_w_per_m_k": [1.01, 0.959, 1.04], "by_temperature_w_per_m_k": {"100 K": 0.385, "150 K": 0.601, "200 K": 0.774, "250 K": 0.905, "300 K": 1.0, "400 K": 1.13, "500 K": 1.21, "600 K": 1.25}, "notes_on_the_results": {"cautions": ["In this cell, some interpolated modes away from Γ are imaginary, and are left out."]}}, "dielectric_response": {"method": "Perturbation theory in r²SCAN+rVV10 by our DFT code, on a shifted 2×2×2 mesh, with the ions' part from the harmonic modes at Γ. One soft mode can dominate that part in a cell.", "known_error": "These weren't themselves checked against measurements. In 356 oxide cells both constants were a median 2% above those of a method in VASP, whose static constant erred by about 25% against measured oxides. That one was 1.6 to 1.8 times too high for five of nine films with much La or Zr, and only 0.4 to 0.6 of the four highest measured constants, those of Nb₂O₅, SrTa₂O₆, LaLuO₃ and a bismuth borate.", "electronic_dielectric_constant": 3.92, "static_dielectric_constant": 16.0, "mean_born_charges_e": {"Al": 2.78, "Hf": 4.54, "N": -2.54, "O": -2.14, "Si": 3.03}}, "run_times": ["r²SCAN+rVV10 relaxation, perturbation theory with a field and Allen–Feldman sums in our DFT code (99 atoms): 512 s on 16 vCPUs (AMD EPYC)."]}